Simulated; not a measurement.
{"formula": "ZrTi2Ni2", "space_group": "P4/mbm", "property": "optical response and colour of a metal", "method": {"name": "r²SCAN", "program": "dft", "known_error": "In our tests on 21 metals, its reflectance near 633 nm missed the measured one by 4 percentage points in the median, but by 19 to 28 in copper, TiN and AuAl₂, and in an earlier test by 38 in VN."}, "notes": ["The spectrum is that of independent particles, without local fields or spin–orbit coupling. The free electrons' damping isn't calculated, but taken as 0.1 eV. The transitions between bands are smeared by 0.1 eV, and their lifetimes, which would smooth peaks and dips, are left out.", "A reflectance is a flat surface's at normal incidence, and the colour is that of its mirror reflection in daylight. They and ε are means over polarisations. The film is free-standing and has that mean ε, and the sunlight is AM1.5G. The sphere is far smaller than the wavelength, and a value for a range is a mean over photon energy. The dip is the lowest clear local minimum from 390 to 750 nm, and its place is only rough.", "The lowest plasmon is taken as the first energy at which ε₁ rises through zero with an ε₂ under 2, or under 5 if that zero is sharp. The strongest peak of energy loss can lie far higher. Over 8 eV ε₁ often grazes zero, so the plasmon can be many eV wide, and another zero could have counted. Its energy hasn't been tested against measurement."], "structure": {"cell": {"a": 7.139, "c": 3.008}, "sites": [["Zr", "2a", 0, 0, 0], ["Ti", "4h", 0.1617, 0.6617, 0.5], ["Ni", "4g", 0.3744, 0.8744, 0]], "relaxed_in": "r²SCAN", "starting_structure": "a calculated one from the Alexandria database"}, "values": {"unscreened_plasma_energy_of_free_electrons_eV": 2.83, "least_unscreened_plasma_energy_over_polarisations_eV": 2.18, "polarisation_of_plasmon_and_onset": "along c", "lowest_plasmon_eV": 15.51, "interband_onset_eV": null, "reflectance_percent": {"450 nm": 53, "550 nm": 55, "633 nm": 60, "650 nm": 61}, "permittivity_at_633_nm": {"ε1": -4.1, "ε2": 22}, "dip_in_reflectance": {"wavelength_nm": 430, "reflectance_percent": 52}, "interband_ε2": {"0.5 eV": 92, "0.75 eV": 73, "1 eV": 59, "1.25 eV": 42, "1.5 eV": 28, "2 eV": 21, "3 eV": 19, "5 eV": 8.3}, "plasmonic_quality_−ε1/ε2_at_633_nm": 0.18, "colour_CIELAB": {"L*": 79, "a*": 2, "b*": 2, "C*": 3}, "sunlight_absorbed_by_an_opaque_piece_percent": 37, "daylight_through_a_10_nm_film_percent": 21, "width_of_hyperbolic_range_eV": 0.0, "absorption_of_a_small_sphere_in_water_um2_per_um3": {"400 to 700 nm": 13, "700 to 1350 nm": 4.0}, "mean_interband_ε2_from_800_to_2500_nm": 58}, "ground_state": {"method": "r²SCAN", "program": "dft", "energy_above_hull_meV_per_atom": 90, "magnetic_order": "none"}, "notes_on_the_results": {"notes": ["The free electrons' plasma energy is 2.83 eV (2.2 across c and 3.8 along c). The plasmon is given for light polarised along c, where the crystal conducts best. With the transitions between bands, the lowest plasmon lies at 15.51 eV, where that polarisation's ε₁ rises through zero and ε₂, with the free electrons' part, is 0.80.", "For light polarised along c, the ε₂ of the transitions between bands is already over 1 at 0.3 eV, the lowest energy that is looked at, so no onset is given. A clear window, in which it stays under 1 just above the plasmon, is looked for only where the plasmon lies under 5 eV.", "At 633 nm, depending on the polarisation, it reflects 58% across c and 64% along c, a contrast of 7 points by the unrounded values.", "The absorption of a small sphere of it in water has no strong, clear peak between 0.5 and 5 eV, but rises to 61 μm² per μm³ by 5 eV. The sphere's plasmon needs ε₁ near −3.5 and a small ε₂.", "From 0.3 eV, the lowest energy that is looked at, to 1.04 eV, ε₁ is negative for one polarisation and positive for another, and that is the widest of several such stretches. But to count as hyperbolic it has to be larger in size than ε₂ in both, and no such range is 0.05 eV wide. Within that stretch it comes nearest at 0.44 eV, where ε is 29 + 80i across c and −57 + 156i along c."]}, "run_times": {"this_property": ["r²SCAN single point with independent-particle optics (10 atoms, 400 k-points, 200-point k-mesh for the optics, 171 bands, k·p interpolation between the k-points): 2.2 min on 4 vCPUs (Intel Xeon)."]}}